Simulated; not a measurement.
{"formula": "Ag4In", "space_group": "Fdd2", "property": "optical response and colour of a metal", "method": {"name": "r²SCAN", "program": "dft", "known_error": "In our tests on 21 metals, its reflectance near 633 nm missed the measured one by 4 percentage points in the median, but by 19 to 28 in copper, TiN and AuAl₂, and in an earlier test by 38 in VN."}, "notes": ["The spectrum is that of independent particles, without local fields or spin–orbit coupling. The free electrons' damping isn't calculated, but taken as 0.1 eV. The transitions between bands are smeared by 0.1 eV, and their lifetimes, which would smooth peaks and dips, are left out.", "A reflectance is a flat surface's at normal incidence, and the colour is that of its mirror reflection in daylight. They and ε are means over polarisations. The film is free-standing and has that mean ε, and the sunlight is AM1.5G. The sphere is far smaller than the wavelength, and a value for a range is a mean over photon energy.", "r²SCAN puts the filled d bands of Ag too high, so any transitions from them begin too low, in a true metal by some tenths of an eV.", "The lowest plasmon is taken as the first energy at which ε₁ rises through zero with an ε₂ under 2, or under 5 if that zero is sharp.", "The remaining notes are on the crystal's structure and ground state.", "Another structure of this formula, one from Alexandria in space group I4/m, lies 15 meV per atom below the crystal."], "values": {"unscreened_plasma_energy_of_free_electrons_eV": 6.6, "polarisation_of_plasmon_and_onset": "none, as they are those of the mean ε", "lowest_plasmon_eV": null, "interband_onset_eV": null, "reflectance_percent": {"450 nm": 72, "550 nm": 76, "633 nm": 74, "650 nm": 74}, "permittivity_at_633_nm": {"ε1": -18, "ε2": 19}, "interband_ε2": {"0.5 eV": 75, "0.75 eV": 55, "1 eV": 53, "1.25 eV": 29, "1.5 eV": 19, "2 eV": 17, "3 eV": 6.2, "5 eV": 3.0}, "plasmonic_quality_−ε1/ε2_at_633_nm": 0.95, "colour_CIELAB": {"L*": 90, "a*": -1, "b*": 2, "C*": 3}, "sunlight_absorbed_by_an_opaque_piece_percent": 22, "daylight_through_a_10_nm_film_percent": 25, "width_of_hyperbolic_range_eV": 0.0, "absorption_of_a_small_sphere_in_water_um2_per_um3": {"400 to 700 nm": 15, "700 to 1350 nm": 2.8}, "mean_interband_ε2_from_800_to_2500_nm": 45}, "structure": {"cell": {"a": 9.883, "b": 14.086, "c": 5.241}, "sites": [["Ag", "16b", 0.0257, 0.2035, 0], ["Ag", "16b", 0.0412, 0.0989, 0.5385], ["In", "8a", 0, 0, 0.0643]], "relaxed_in": "r²SCAN", "starting_structure": "a calculated one from the Alexandria database"}, "ground_state": {"method": "r²SCAN", "program": "dft", "energy_above_hull_meV_per_atom": 17, "magnetic_order": "none"}, "notes_on_the_results": {"notes": ["The mean ε₁ first rises through zero at 7.51 eV, but with an ε₂ of 2.3 that is too damped to count as a plasmon. With such a loss a zero counts only if its width is under a fifth of its energy, and this one's width is more than that energy. The mean ε has no plasmon up to 22 eV.", "The mean ε₂ of the transitions between bands is already over 1 at 0.3 eV, the lowest energy that is looked at, so no onset is given.", "At 633 nm, depending on the polarisation, it reflects 78% along a, 70% along b and 75% along c, a contrast of 8 points.", "Between 0.5 and 5 eV, a small sphere of it in water absorbs with its most prominent peak at 4.43 eV, where its cross-section for each volume is 138 μm² per μm³ and ε is −2.9 + 2.9i for the polarisation that absorbs most. The sphere's plasmon needs ε₁ near −3.5 and a small ε₂.", "From 7.21 eV to 7.91 eV, ε₁ is negative for one polarisation and positive for another, and that is the widest of several such stretches. But to count as hyperbolic it has to be larger in size than ε₂ in both, and no such range is 0.05 eV wide. Within that stretch it comes nearest at 7.61 eV, where ε is 0.10 + 2.4i along a, 0.12 + 2.1i along b and −0.13 + 2.3i along c."]}, "run_times": {"this_property": ["r²SCAN single point with independent-particle optics (10 atoms, 324 k-points, 144 bands, k·p interpolation between the k-points): 2.5 min on 4 vCPUs (Intel Xeon)."]}}